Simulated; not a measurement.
{"formula": "ScRuAl", "space_group": "Pnma", "property": "electric field gradients and quadrupole couplings", "method": {"name": "r²SCAN", "program": "dft", "known_error": "In our tests on 74 crystals, 83 quadrupole couplings of various elements lay typically 10% from the measured ones, and within 25% four times in five, though small ones can be far off."}, "notes": ["The gradients are for atoms at rest. Vzz is the tensor's principal value of largest size. A coupling is the size of eQVzz/h, for the isotope's tabulated quadrupole moment Q (Stone, IAEA, INDC(NDS)-0833, 2021)."], "caution": "Some of these results are doubtful; see the notes after them.", "values": {"sites": {"Sc": {"Vzz_1e21_V_per_m2": 1.58, "asymmetry": 0.15, "isotope": "45Sc", "quadrupole_coupling_size_MHz": 8.41, "highest_NQR_line_MHz": 1.8}, "Ru": {"Vzz_1e21_V_per_m2": -6.29, "asymmetry": 0.29, "isotope": "101Ru", "quadrupole_coupling_size_MHz": 69.9, "highest_NQR_line_MHz": 20.6}, "Al": {"Vzz_1e21_V_per_m2": -1.57, "asymmetry": 0.08, "Vzz_axis": "at 45° to its shortest bond (to Ru)", "isotope": "27Al", "quadrupole_coupling_size_MHz": 5.56, "highest_NQR_line_MHz": 1.67}}}, "structure": {"cell": {"a": 6.528, "b": 3.886, "c": 7.96}, "sites": [["Sc", "4c", 0.0336, 0.25, 0.167], ["Ru", "4c", 0.2651, 0.25, 0.8523], ["Al", "4c", 0.1391, 0.25, 0.547]], "relaxed_in": "r²SCAN", "starting_structure": "a calculated one from the Alexandria database"}, "ground_state": {"method": "r²SCAN", "program": "dft", "energy_above_hull_meV_per_atom": 58, "magnetic_order": "none"}, "notes_on_the_results": {"notes": ["Among the atoms of Al, Vzz lies along 2 different directions.", "By Löwdin's projections, Al's p orbital along the axis of Vzz holds 0.83 electrons, and the two across it 0.73 each on average. These counts move charge from anions to cations, so they compare only between sites with like neighbours, and to about 0.03 electron. In our tests an imbalance of under 0.2 electron followed the gradient poorly.", "At Sc and Ru, a coarser mesh of k-points may change the gradient by up to a quarter, or by 0.04 × 10²¹ V/m² where it is small.", "The remaining notes are on the crystal's structure and ground state.", "Another structure of this formula, one from OQMD in space group I4mm, lies 56 meV per atom below the crystal."]}, "run_times": {"this_property": ["r²SCAN single point with electric field gradients, 2 runs (12 atoms): 10 s (480 k-points) and 25 s (924 k-points) on 16 vCPUs (Intel Xeon).", "r²SCAN single point (12 atoms, 480 k-points): 18 s on 16 vCPUs (Intel Xeon).", "Together these used 14 vCPU-minutes."]}}